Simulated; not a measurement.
{"formula": "PdIn10S10", "space_group": "Pbam", "property": "orbital make-up of the electronic states", "method": {"name": "r²SCAN+rVV10, with Löwdin's projections of the states", "program": "our DFT code", "known_error": "In our tests on 61 crystals, our DFT code and VASP agreed within 0.05 eV on a centre and 1 point on a share nine times in ten, but another choice of orbitals often changes a share by 10 to 60% of itself, and typically moves a centre by 0.1 eV, or by 0.3 for an early metal's d and 0.7 for a metal's p."}, "notes": ["Our DFT code projects the states on free atoms' orbitals, made orthogonal by Löwdin's method, and our own script averages over energy, so counts and shares are approximate.", "A shell's centre is the mean energy of the middle 80% of its filled states, over all its element's atoms, and its marks are the means around their 10% and 90% points. Its count includes its share of the bonds, so a formally empty shell has one too.", "Energies are from the valence-band top, and states are counted down to −12 eV, or −17 for In 5s, In 5p and S 3p. A shell may have gaps between its marks, so its centre is a mean and needn't be a level. Weight in a distant band can pull a mark far out, and the centre too.", "The shares of the highest filled and the lowest empty state are means over any states that are degenerate with them. Those within 0.3 eV can differ, since a flatter band nearby can outweigh that state.", "The rest of the states lies in shells that aren't named, such as most elements' outer s, or in no orbital, as between the atoms. Most metals' empty p shells aren't projected on, so their neighbours' counts and shares take in part of that weight.", "These states are calculated without spin–orbit coupling, which would split In 5p."], "caution": "The crystal's structure or ground state is in some doubt; see the notes after the results.", "structure": {"cell": {"a": 11.431, "b": 11.947, "c": 7.355}, "sites": [["Pd", "2a", 0, 0, 0], ["In", "4f", 0, 0.5, 0.2686], ["In", "4g", 0.1667, 0.1512, 0], ["In", "4h", 0.1422, 0.2199, 0.5], ["In", "8i", 0.1246, 0.907, 0.2493], ["S", "4g", 0.1104, 0.6094, 0], ["S", "4h", 0.075, 0.7679, 0.5], ["S", "4h", 0.2219, 0.0334, 0.5], ["S", "8i", 0.1679, 0.3246, 0.219]], "relaxed_in": "r²SCAN+rVV10", "starting_structure": "a calculated one from the Open Quantum Materials Database"}, "values": {"filled_shells": {"Pd 4d": {"electrons_per_atom": 9.2, "centre_eV": -3.04, "lower_mark_eV": -4.1, "upper_mark_eV": -2.3}, "In 5s": {"electrons_per_atom": 1.1, "centre_eV": -4.77, "lower_mark_eV": -9.7, "upper_mark_eV": -0.8}, "In 5p": {"electrons_per_atom": 1.5, "centre_eV": null, "lower_mark_eV": null, "upper_mark_eV": -0.8}, "S 3p": {"electrons_per_atom": 4.6, "centre_eV": -2.66, "lower_mark_eV": -5.5, "upper_mark_eV": -0.9}}, "shares_within_0.3_eV_of_the_valence_band_top_percent": {"S 3p": 53, "In 5p": 24, "In 5s": 20, "the rest": 3}, "shares_within_0.3_eV_of_the_conduction_band_bottom_percent": {"In 5s": 52, "S 3p": 28, "In 5p": 11, "Pd 4d": 1, "the rest": 8}, "shares_of_the_highest_filled_state_percent": {"S 3p": 47, "In 5p": 27, "In 5s": 23, "the rest": 3}, "shares_of_the_lowest_empty_state_percent": {"In 5s": 55, "S 3p": 26, "In 5p": 9, "Pd 4d": 2, "the rest": 9}}, "ground_state": {"method": "r²SCAN+rVV10", "program": "our DFT code", "energy_above_hull_meV_per_atom": 49, "magnetic_order": "none"}, "notes_on_the_results": {"notes": ["Part of In 5p lies far down, among the s bands, which pull its lower mark down to −12.8 eV, and can pull its centre too, which comes out at −4.56 eV, so neither is given as a value.", "The remaining notes are on the crystal's structure and ground state.", "In r²SCAN+rVV10, a gap as narrow as this crystal's is often half the real one, or less."]}, "run_times": {"this_property": ["Our DFT code, r²SCAN+rVV10 single point with density of states (42 atoms, 36 k-points, 200-point k-mesh for the density of states): 3.8 min on 16 vCPUs (Intel Xeon)."]}}